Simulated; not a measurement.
{"formula": "ErScO2Te", "space_group": "P2_1/m", "property": "effective masses", "method": {"name": "r²SCAN without spin–orbit coupling or phonons, as the bare bands' conductivity masses, averaged over each edge's carriers at 300 K", "program": "Our DFT code and BoltzTraP2 26.3.1", "known_error": "We have no test with 4f electrons in the core, and in our tests against HSE06 with spin–orbit coupling, r²SCAN's mean masses were 8% off for the electrons of 12 semiconductors and 13% off for the holes of nine, which were mostly too light."}, "notes": ["A carrier's mass is the harmonic mean over directions.", "The distance to the next band is the least at one k-point, among the states within 0.1 eV of the edge.", "Spin–orbit coupling on its heavy atoms can change the masses markedly.", "Real 4f levels, which are left out, can lie within the gap, and then take the place of a band edge.", "Coordinates of k are in the reciprocal axes of the conventional cell.", "The remaining notes are on the crystal's structure and ground state.", "Er is calculated as trivalent, with its 4f electrons held in the core, so their moment and levels are left out. Its PAW file is pslibrary's, regenerated with an added f projector that was set by agreement with VASP.", "The gap in r²SCAN is typically 20 to 30% too narrow, by our tests.", "The ground state's values with spin–orbit coupling are our DFT code's without it, plus the changes that VASP finds in r²SCAN, since our DFT code can't add it with our PAW files that hold 4f electrons in the core."], "values": {"electron_mass_mₑ": 0.79, "electron_masses_by_direction_mₑ": {"at 11° from [10−1]": 0.49, "along b": 1.1, "at 18° from [101]": 1.2}, "electron_density_of_states_mass_mₑ": 1.3, "effective_density_of_conduction_states_at_300_K_per_cm3": 3.7e+19, "conduction_bottom_at": "near k = (0.5, 0.45, −0.5)", "distance_to_the_next_conduction_band_eV": 0.0, "hole_mass_mₑ": 0.52, "hole_masses_by_direction_mₑ": {"along b": 0.2, "normal to the ab plane": 1.5, "along a": 9.3}, "hole_density_of_states_mass_mₑ": 1.5, "effective_density_of_valence_states_at_300_K_per_cm3": 4.4e+19, "valence_top_at": "Γ", "distance_to_the_next_valence_band_eV": 0.53}, "structure": {"cell": {"a": 6.579, "b": 3.959, "c": 7.397, "beta": 107.83}, "sites": [["Er", "2e", 0.1739, 0.25, 0.4258], ["Sc", "2e", 0.1451, 0.25, 0.9134], ["O", "2e", 0.9812, 0.25, 0.6286], ["O", "2e", 0.9838, 0.25, 0.1122], ["Te", "2e", 0.542, 0.25, 0.2479]], "relaxed_in": "r²SCAN", "starting_structure": "a calculated one from the Alexandria database"}, "ground_state": {"method": "r²SCAN", "program": "our DFT code", "energy_above_hull_meV_per_atom": 0, "magnetic_order_without_4f_moments": "none"}, "run_times": {"this_property": ["Our DFT code, r²SCAN single point with band energies, 2 runs (10 atoms, 50 k-points): 6 s (bands at 1 k-point) and 15 s (bands at 84 k-points) on 4 vCPUs (Intel Xeon).", "Our DFT code, r²SCAN single point with band energies, 4 runs (10 atoms, 50 k-points): from 10 s (bands at 320 k-points) to 21 s (bands at 256 k-points) on 16 vCPUs (Intel Xeon), summing to 65 s.", "BoltzTraP2, band interpolation and Boltzmann transport (10 atoms, 5 bands, 586 irreducible k-points): 8 s on 4 vCPUs (AMD EPYC).", "Together these used 19 vCPU-minutes."]}}